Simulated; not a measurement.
{"formula": "AgAlGeO4", "space_group": "I-4", "property": "surface energy and band edges", "of": {"face": "(1 1 0)", "terminations": ["O, with Ge at 0.38 Å beneath it as cut", "O, with AgAl at 0.40 Å beneath it as cut"]}, "method": {"name": "r²SCAN on a slab, with HSE06 for the band edges that are marked so", "program": "dft", "known_error": "In our tests on ten faces, ionisation energies were on average 0.4 eV off in HSE06 and 0.8 in r²SCAN, and up to 1.1 and 1.7 too low (MgO), and seven faces' affinities 0.3 and 0.4 eV off on average, and up to 0.9 and 1.2; the surface energy is untested."}, "notes": ["The cut parts groups that share a corner in the crystal, and leaves the bridging O on only one of them. Such a face may bond again in a way that wasn't found, and lie much lower.", "The band edges are the crystal's own, and leave out the face's states in the gap, which either side may hold.", "The cut breaks 3.6 Ag–O (2.40 Å), 3.6 Al–O (1.76 Å) and 3.6 Ge–O (1.75 Å) bonds per nm², for the two new faces together.", "The slab's two sides differ, so its energy and stress are their means, and any pair of numbers is in the order of the terminations.", "The slab is bare and stoichiometric. A learned potential (PET-OMat) chose its cut and starting positions, from which r²SCAN relaxed it, with its middle held. A reconstruction may have been missed.", "The remaining notes are on the crystal's structure and ground state.", "r²SCAN puts Cu's and Ag's filled d levels too high, so such a compound's gap is typically 0.8 to 1.5 eV too narrow, and can close."], "values": {"mean_surface_energy_J_per_m2": 1.57, "ionisation_energy_eV": [7.5, 7.2], "electron_affinity_eV": [5.34, 5.03], "ionisation_energy_hse06_eV": [8.44, 8.15], "electron_affinity_hse06_eV": [4.98, 4.69], "filled_surface_states_above_valence_top_eV": 0.65, "mean_tensile_surface_stress_averaged_over_directions_N_per_m": 0.1, "outer_atoms_move_out_from_slab_middle_A": [{"O": 0.03}, {"O": 0.23}]}, "structure": {"cell": {"a": 5.059, "c": 7.82}, "sites": [["Ag", "2a", 0, 0, 0], ["Al", "2b", 0, 0, 0.5], ["Ge", "2c", 0, 0.5, 0.25], ["O", "8g", 0.1417, 0.2533, 0.3764]], "relaxed_in": "r²SCAN", "starting_structure": "a calculated one from the Alexandria database", "slab": {"atoms": 42, "thickness_A": 21.5, "surface_cell": {"a": 5.3, "b": 5.3, "gamma": 95.1}}}, "ground_state": {"method": "r²SCAN", "program": "dft", "energy_above_hull_meV_per_atom": 63, "magnetic_order": "none"}, "run_times": {"this_property": ["The learned potential PET-OMat, first guess at the structure, which DFT may not use (7 atoms): 7 s on 4 vCPUs (AMD EPYC).", "The learned potential PET-OMat, screening and relaxations of candidate slabs, 5 runs (at most 128 atoms): from 1.7 min (1 face) to 10 min (13 faces) on 16 vCPUs (AMD EPYC), summing to 19 min.", "r²SCAN single point, 16 runs: from 10 s (28 atoms, 16 k-points, cell with vacuum) to 3.0 min (77 atoms, 55 k-points, cell with vacuum) on 16 vCPUs, summing to 13 min.", "r²SCAN single point, 10 runs: from 10 s (7 atoms, 120 k-points) to 54 s (35 atoms, 12 k-points, cell with vacuum) on 4 vCPUs (Intel Xeon), summing to 3.7 min.", "r²SCAN relaxation in a fixed cell, 7 runs (cell with vacuum): from 23 s (56 atoms, 9 k-points, 7 steps) to 62 s (42 atoms, 16 k-points, 6 steps) on 16 vCPUs, summing to 4.5 min.", "r²SCAN single point with band energies, 3 runs (cell with vacuum): from 41 s (49 atoms, 12 k-points, bands at 22 k-points) to 2.2 min (42 atoms, 16 k-points, bands at 38 k-points) on 16 vCPUs, summing to 3.9 min.", "r²SCAN single point with band energies, 2 runs (7 atoms, bands at 1 k-point): 8 s (4×4×4 k-mesh) and 11 s (5×5×5 k-mesh) on 4 vCPUs (Intel Xeon).", "HSE06 single point with band energies (7 atoms, 5×5×5 k-mesh, bands at 2 k-points): 16 s on 16 vCPUs (Intel Xeon).", "HSE06 single point, 3 runs (cell with vacuum): from 26 s (28 atoms, 9 k-points) to 45 s (35 atoms, 6 k-points) on 16 vCPUs, summing to 1.7 min.", "Together these used 12 vCPU-hours.", "These runs were for 7 cuts of its faces together."]}}